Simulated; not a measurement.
{"material": "YAl2Ge2", "space_group": "P-3m1 (164)", "method": "Plane-wave PAW DFT in our DFT code, on a perfect, fully ordered crystal, which may really be disordered, or stable only at another pressure or temperature. The main method, r²SCAN, relaxed it at 0 K within its space group, and searched its primitive cell for a lower electronic or magnetic state. Its Fermi surface is in r²SCAN, PBEsol, LAK (the meta-GGA of Lebeda, Aschebrock and Kümmel), HSE06 and r²SCAN with spin–orbit coupling, all from that structure and any moments, with no further search. Spin–orbit coupling is left out unless it's named. The interpolated bands were cut into sheets at a row of energies, for a thermal mean at 295 K, and Chambers's formula was summed over the electrons' semiclassical orbits on them, without magnetic breakdown. Except in any section on phonons, the scattering isn't calculated. Every state is assumed to have either the same mean free path λ or the same relaxation time, whose size then cancels from the weak-field Hall coefficient.", "definitions": "The Hall tensor R is that of E = (R B) × J, and is negative for electrons. Its mean is a third of its trace. The Hall density is 1/|eR|, from that mean, and counts the carriers only for a single round pocket. ρλ is the resistivity times an equal path, and its mean is that of the mean conductivity. The Hall mobility is the size of the mean R over the mean resistivity, so in an anisotropic metal it mixes directions. It's left out where the anisotropy is extreme, or puts it above the mobility for every choice of axes. The ballistic conductance is per area of the named plane. x lies along a, y in the plane of a and b, and z at right angles to both.", "tests": "Our tests, as shares of a Hall tensor's largest component (or of 0.5e-10 m³/C, if that is more), for assumed scattering: in the main method, finer meshes and sheets moved about 4,000 metals' tensors at 0 K by a median 0.3%, about one in 100 by over 10%, and the worst by 56%. Our own sum over the triangles stands in for the orbits where the usual sheets failed, where ρλ differs over tenfold between directions, or where the tensors at 0 and 295 K lie very far apart. In PBEsol, VASP with BoltzTraP2 repeated 131 cells of up to 8 atoms within a median 2.5% for equal paths and 5% for equal times, though a tenth were over about 20% off, and the worst 73%. The finer settings moved the mean transverse magnetoresistance at 100 T nm by a median 0.3% of itself and up to 20%, where it's over 0.001%. HSE06's k-mesh is twice as coarse as the others', and neither it nor the phonons' meshes were tested.", "lab_check": "Our Hall coefficients missed their lab check, which was fixed beforehand for equal paths. In 15 nonmagnetic compounds at room temperature, two of them silicides and none an aluminide, the main method's differed from the measured ones by a median 59%, with one sign wrong, and 5 of 14 elements' signs were wrong too. For equal times the compounds' differed by 57%, with no sign wrong. With the phonons' own scattering they differed by 39%, with no sign wrong, in the 14 that gave a value. Most of the measurements are of films or were read off figures, and three doubtful ones were left out. Other studies of three of our worst misses, which we looked for only afterwards, differ from those used by up to tenfold and lie nearer to ours, so these figures may overstate our errors up to twofold.", "series": ["Crystals in P-3m1 with 2 Al, 2 Ge and 1 X in the primitive cell: Hall coefficients"], "doubts": ["Some of these results are doubtful; see the notes after them."], "with_the_phonons'_scattering": "Its phonons weren't calculated, so its stability is unchecked too.", "Hall_coefficient_at_295_K_for_assumed_scattering_1e-10_m3_C": {"r²SCAN": {"equal_mean_free_paths": {"field along a": -7.38, "field along c": -1.33, "mean": -5.36}, "equal_relaxation_times": {"field along a": -3.85, "field along c": -1.53, "mean": -3.08}}, "PBEsol": {"equal_mean_free_paths": {"field along a": -7.33, "field along c": -1.29, "mean": -5.32}, "equal_relaxation_times": {"field along a": -3.62, "field along c": -1.46, "mean": -2.9}}, "LAK": {"equal_mean_free_paths": {"field along a": -6.15, "field along c": -1.41, "mean": -4.57}, "equal_relaxation_times": {"field along a": -2.69, "field along c": -1.64, "mean": -2.34}}, "HSE06": {"equal_mean_free_paths": {"field along a": -8.17, "field along c": -1.55, "mean": -5.96}, "equal_relaxation_times": {"field along a": -4.31, "field along c": -1.7, "mean": -3.44}}, "r²SCAN with spin–orbit coupling": {"equal_mean_free_paths": {"field along a": -7.38, "field along c": -1.33, "mean": -5.37}, "equal_relaxation_times": {"field along a": -3.86, "field along c": -1.53, "mean": -3.08}}}, "its_mean_for_equal_paths": {"sign": "All 5 methods with a value have it negative, though they share that assumption.", "range_across_methods_1e-10_m3_C": 1.39, "as_percent_of_their_mean_size": 26.0}, "from_that_mean": {"r²SCAN": {"sign": "as of electrons", "Hall_density_1e22_per_cm3": 1.16, "Hall_density_per_atom": 0.241, "Hall_mobility_for_each_nm_of_path_cm2_V_s": 2.98}, "PBEsol": {"sign": "as of electrons", "Hall_density_1e22_per_cm3": 1.17, "Hall_density_per_atom": 0.243, "Hall_mobility_for_each_nm_of_path_cm2_V_s": 2.98}, "LAK": {"sign": "as of electrons", "Hall_density_1e22_per_cm3": 1.37, "Hall_density_per_atom": 0.283, "Hall_mobility_for_each_nm_of_path_cm2_V_s": 2.53}, "HSE06": {"sign": "as of electrons", "Hall_density_1e22_per_cm3": 1.05, "Hall_density_per_atom": 0.217, "Hall_mobility_for_each_nm_of_path_cm2_V_s": 3.31}, "r²SCAN with spin–orbit coupling": {"sign": "as of electrons", "Hall_density_1e22_per_cm3": 1.16, "Hall_density_per_atom": 0.241, "Hall_mobility_for_each_nm_of_path_cm2_V_s": 2.98}}, "by_band_in_r²SCAN_for_equal_paths": {"about": "The bands near the Fermi level, upwards in energy, but for those with next to no part. Two that a screw axis sticks together on a face of the zone count as one.", "bands": [{"percent_of_the_conductivity": 99.4, "part_of_the_mean_Hall_coefficient_1e-10_m3_C": -4.35}, {"percent_of_the_conductivity": 0.6, "part_of_the_mean_Hall_coefficient_1e-10_m3_C": -1.01}]}, "magnetoresistance": {"about": "The rise of the resistivity in a field, in % and to no finer than 0.001, for equal paths. It depends only on the field times the path. A mean is over fields and currents along x, y and z. These values have no lab check.", "transverse_mean": {"r²SCAN": {"100 T nm": 0.74, "1000 T nm": 25.0}, "PBEsol": {"100 T nm": 0.84, "1000 T nm": 28.0}, "LAK": {"100 T nm": 0.58, "1000 T nm": 25.0}, "HSE06": {"100 T nm": 0.82, "1000 T nm": 26.0}, "r²SCAN with spin–orbit coupling": {"100 T nm": 0.74, "1000 T nm": 25.0}}, "longitudinal_mean": {"r²SCAN": {"100 T nm": 0.57, "1000 T nm": 25.0}, "PBEsol": {"100 T nm": 0.59, "1000 T nm": 27.0}, "LAK": {"100 T nm": 0.57, "1000 T nm": 27.0}, "HSE06": {"100 T nm": 0.57, "1000 T nm": 24.0}, "r²SCAN with spin–orbit coupling": {"100 T nm": 0.57, "1000 T nm": 25.0}}, "in_r²SCAN_at_100_T_nm": {"field along x": {"current along x": 0.17, "current along y": 0.18, "current along z": 1.8}, "field along y": {"current along x": 0.18, "current along y": 0.17, "current along z": 1.8}, "field along z": {"current along x": 0.27, "current along y": 0.27, "current along z": 1.4}}}, "Fermi_surface": {"r²SCAN": {"rho_lambda_1e-16_ohm_m2": {"along a": 12.9, "along c": 91.0, "mean": 18.0}, "mean_speed_1e5_m_s": 8.45, "ballistic_conductance_1e15_S_m2": {"(0001)": 0.145, "(10-10)": 0.506, "(11-20)": 0.513, "(10-11)": 0.453}}, "PBEsol": {"rho_lambda_1e-16_ohm_m2": {"along a": 12.9, "along c": 78.4, "mean": 17.9}, "mean_speed_1e5_m_s": 8.01, "ballistic_conductance_1e15_S_m2": {"(0001)": 0.158, "(10-10)": 0.506, "(11-20)": 0.514, "(10-11)": 0.454}}, "LAK": {"rho_lambda_1e-16_ohm_m2": {"along a": 12.9, "along c": 95.2, "mean": 18.1}, "mean_speed_1e5_m_s": 8.3, "ballistic_conductance_1e15_S_m2": {"(0001)": 0.145, "(10-10)": 0.506, "(11-20)": 0.513, "(10-11)": 0.451}}, "HSE06": {"rho_lambda_1e-16_ohm_m2": {"along a": 12.9, "along c": 89.1, "mean": 18.0}, "mean_speed_1e5_m_s": 9.24, "ballistic_conductance_1e15_S_m2": {"(0001)": 0.146, "(10-10)": 0.507, "(11-20)": 0.512, "(10-11)": 0.454}}, "r²SCAN with spin–orbit coupling": {"rho_lambda_1e-16_ohm_m2": {"along a": 12.9, "along c": 91.1, "mean": 18.0}, "mean_speed_1e5_m_s": 8.45, "ballistic_conductance_1e15_S_m2": {"(0001)": 0.144, "(10-10)": 0.506, "(11-20)": 0.513, "(10-11)": 0.453}}}, "at_0_K": {"Hall_coefficient_1e-10_m3_C": {"r²SCAN": {"equal_mean_free_paths": {"field along a": -7.34, "field along c": -1.27, "mean": -5.32}, "equal_relaxation_times": {"field along a": -3.75, "field along c": -1.49, "mean": -3.0}}}, "largest_change_of_a_component_with_finer_meshes_and_sheets_in_r²SCAN": {"equal_mean_free_paths": {"1e-10_m3_C": 0.009, "percent_of_the_largest_component": 0.1}, "equal_relaxation_times": {"1e-10_m3_C": 0.002, "percent_of_the_largest_component": 0.1}}}, "copper_calculated_likewise": {"Hall_coefficient_at_295_K_1e-10_m3_C": {"with_the_phonons'_scattering": {"r²SCAN": -0.399, "PBEsol": -0.389, "RPBE": -0.477}, "equal_mean_free_paths": {"r²SCAN": -0.357, "PBEsol": -0.358, "LAK": -0.35, "HSE06": -0.375}, "equal_relaxation_times": {"r²SCAN": -0.452, "PBEsol": -0.453, "LAK": -0.444, "HSE06": -0.472}}, "transverse_magnetoresistance_at_100_T_nm_percent": {"r²SCAN": 0.027, "PBEsol": 0.027, "LAK": 0.027, "HSE06": 0.028}}, "structure_in_r²SCAN": {"conventional_cell": {"lengths_A": [4.2393, 4.2393, 6.6557], "angles_deg": [90.0, 90.0, 120.0]}, "primitive_vectors_A": [[4.2393, 0.0, 0.0], [-2.1196, 3.6713, 0.0], [0.0, 0.0, 6.6557]], "fractional_sites": [["Y", 0.0, 0.0, 0.0], ["Al", 0.3333, 0.6667, 0.3567], ["Al", 0.6667, 0.3333, 0.6433], ["Ge", 0.3333, 0.6667, 0.7399], ["Ge", 0.6667, 0.3333, 0.2601]]}, "notes_on_the_results": {"doubts": ["In r²SCAN its ρλ differs 7.1-fold between directions, so a polycrystal's Hall coefficient can lie far from this mean."]}, "run_times": ["r²SCAN relaxation of the crystal, with a search for lower electronic states, in our DFT code (5 atoms): 135 s on 32 vCPUs (AMD EPYC).", "r²SCAN Fermi sheets at 295 K, with their orbits in a magnetic field, in our DFT code (5 atoms): 52 s on 16 vCPUs (Intel Xeon).", "r²SCAN Fermi sheets at 0 K, with their orbits in a magnetic field, in our DFT code, 2 runs (5 atoms): 11 to 26 s each on 16 vCPUs (AMD EPYC, Intel Xeon).", "PBEsol Fermi sheets at 295 K, with their orbits in a magnetic field, in our DFT code (5 atoms): 34 s on 16 vCPUs (Intel Xeon).", "LAK Fermi sheets at 295 K, with their orbits in a magnetic field, in our DFT code (5 atoms): 28 s on 16 vCPUs (AMD EPYC).", "HSE06 Fermi sheets at 295 K, with their orbits in a magnetic field, in our DFT code (5 atoms): 427 s on 16 vCPUs (Intel Xeon).", "r²SCAN with spin–orbit coupling Fermi sheets at 295 K, with their orbits in a magnetic field, in our DFT code (5 atoms): 471 s on 16 vCPUs (Intel Xeon)."]}